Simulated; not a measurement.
{"formula": "Hf3Pd4Sb4", "space_group": "I-42m", "property": "band gap", "method": {"name": "HSE06, without phonons or spin–orbit coupling, but for the values that name the coupling", "program": "dft", "known_error": "In our tests on nine compounds of Pd, Pt or Ir without moments, none an oxide, fluoride or chloride, HSE06 missed the measured gap by 0.3 eV on average, either way."}, "notes": ["HSE06's band edges were sought on its k-mesh, at points where the ground state's bands lie at or near their edges, and where its own levels pointed to a narrower gap. So a place that symmetry doesn't fix is usually taken from those bands, and is only rough.", "The change that spin–orbit coupling makes to the gap is from HSE06 made self-consistent with it.", "Coordinates of k are in the reciprocal axes of the conventional cell."], "structure": {"cell": {"a": 6.326, "c": 12.442}, "sites": [["Hf", "2a", 0, 0, 0], ["Hf", "4d", 0, 0.5, 0.25], ["Pd", "8i", 0.2393, 0.2393, 0.1292], ["Sb", "4c", 0, 0.5, 0], ["Sb", "4e", 0, 0, 0.2608]], "relaxed_in": "r²SCAN", "starting_structure": "a calculated one from the Open Quantum Materials Database"}, "values": {"band_gap_eV": 0.78, "gap_type": "indirect", "valence_top_at": "Γ", "conduction_bottom_at": "zone-boundary point k = (0, 0, 1)", "least_direct_gap_eV": 1.3, "least_direct_gap_at": "near k = (0.12, 0.12, 0)", "band_gap_with_spin_orbit_eV": 0.77, "least_direct_gap_with_spin_orbit_eV": 1.24}, "ground_state": {"method": "r²SCAN", "program": "dft", "energy_above_hull_meV_per_atom": 0, "band_gap_eV": 0.67, "band_gap_with_spin_orbit_eV": 0.67, "magnetic_order": "none"}, "run_times": {"this_property": ["HSE06 single point with band energies, 2 runs (11 atoms): 35 s (16 k-points, bands at 1 k-point) and 74 s (75 k-points, bands at 8 k-points) on 16 vCPUs (AMD EPYC).", "HSE06+SOC single point with band energies (11 atoms, 16 k-points, bands at 1 k-point): 2.2 min on 32 vCPUs (AMD EPYC).", "Together these used 1.7 vCPU-hours."]}}